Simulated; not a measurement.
{"formula": "Y2C", "space_group": "R-3m", "property": "relaxed structure and ground state", "method": {"name": "vdW-DF-cx", "program": "VASP 6.6.1", "in_general": "The crystal is relaxed with density functional theory in VASP, a plane-wave PAW code, using vdW-DF-cx, a nonlocal van der Waals functional, with spin. DFT starts from a learned potential's guess (PET-MAD or PET-OMat) where that lies near the starting structure, and from the starting structure too where the guess goes far. A few collinear magnetic orders are tried wherever a moment survives, and the relaxation keeps the starting symmetry unless such an order lowers it. All this is at 0 K, for perfectly ordered crystals, without zero-point energy, spin–orbit coupling or a Hubbard U. VASP gives the energies, forces and stresses, and our own optimiser moves the atoms and the cell, with the stress corrected for the finite cutoff."}, "caution": "Some of these results are doubtful; see the notes after them.", "structure": {"cell": {"a": 3.575, "c": 18.162}, "sites": [["Y", "6c", 0, 0, 0.2594], ["C", "3a", 0, 0, 0]], "relaxed_in": "vdW-DF-cx", "starting_structure": "a measured one from the Crystallography Open Database", "before_relaxation": {"space_group": "R-3m", "cell": {"a": 3.625, "c": 17.964}, "sites": [["Y", "6c", 0, 0, 0.2579], ["C", "3a", 0, 0, 0]]}}, "values": {"volume_Å3_per_atom": 22.33, "density_g_per_cm3": 4.71, "formation_energy_eV_per_atom": -0.376, "band_gap_eV": 0.0, "magnetic_order": "ferromagnetic", "net_spin_moment_μB_per_formula_unit": 0.35, "largest_atomic_spin_moment_μB": 0.03}, "measured": ["Measured at an unlisted temperature: a = 3.625 Å and c = 17.964 Å (Maehlen et al., Journal of Alloys and Compounds 351, 151, 2003; COD 1531888). The relaxed volume is 1.7% smaller. In the measured cell, the relaxed fractional coordinates put every atom within 0.03 Å of its measured place."], "notes_on_the_results": {"notes": ["Relaxed Y₂C: space group R-3m, 3 atoms in the primitive cell, 22.33 Å³ per atom, 4.71 g/cm³", "Neighbours: Y has 3 C at 2.46 Å and 9 Y (3 at 3.39 and 6 at 3.57 Å). C has 6 Y at 2.46 Å [CY₆ octahedron, angles 87 to 93°].", "The strongest bonds, judged by their lengths, form layers, and the shortest contact between those is Y–Y at 3.95 Å.", "Formation energy: −0.376 eV per atom, from hcp Y (space group P6_3/mmc) and graphite (space group P6_3/mmc).", "Magnetism: undecided, since the lowest states are too close to rank with confidence. One has no moments, and the results here are for another, which is ferromagnetic, with a net moment of 0.35 μB per formula unit (μ₀M = 0.060 T). The moments within atomic spheres, whose radii are about 0.4 of each atom's shortest bond and so grow with it, are Y 0.03 μB. DFT often gives a metal weak moments that the real one lacks, so these may not be real.", "This is the lowest state found from seven collinear starts. On the structure relaxed from parallel spins, rougher runs with fewer k-points give the states these energies in meV per Y: parallel, −4.2; no moments, 0. Orders with opposed moments between the atoms aren't ranked here, and may lie closer. With each relaxed and with the full k-points, the state without moments lies 3.7 meV per Y higher. Most of the moment lies outside the spheres of the atoms that count as magnetic, so these energies aren't couplings between those atoms' spins, and aren't counted as such.", "Band gap (vdW-DF-cx): none, so it is a metal. The density of states at the Fermi level, averaged over about 0.1 eV, is 0.63 per eV per atom. Its spin polarisation is 11%, in favour of the minority spin."]}, "run_times": {"this_calculation": ["VASP, vdW-DF-cx single point, 9 runs (light settings): from 20 s (3 atoms, 64 k-points, spin-polarised) to 2.7 min (6 atoms, 196 k-points, spin-polarised) on 16 vCPUs, summing to 8.9 min.", "The learned potential PET-OMat, finite-difference Hessian to precondition DFT's relaxation, 3 runs (3 atoms): 9 to 16 s each on 4 vCPUs, summing to 35 s.", "VASP, vdW-DF-cx relaxation, 3 runs (3 atoms): from 59 s (256 k-points, 4 steps) to 4.1 min (1,728 k-points, spin-polarised, 3 steps) on 16 vCPUs, summing to 7.2 min.", "VASP, vdW-DF-cx single point with band energies (3 atoms, 1,728 k-points, bands at 180 k-points, spin-polarised): 2.0 min on 16 vCPUs (Intel Xeon).", "Together these used 4.9 vCPU-hours."]}}